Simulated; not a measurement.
{"formula": "Bi7Ta3O18", "space_group": "C2/m", "property": "point defect", "of": {"defect": "O vacancy", "site": ["O", "8j", 0.1902, 0.2038, 0.921]}, "method": {"name": "HSE06 supercell at one k-point, with the atoms relaxed from where r²SCAN left them after a search in PBEsol, and corrected for its size, with r²SCAN's changes of energy in a larger supercell of 224 atoms", "program": "VASP 6.6.1, with our DFT code for the band gap and the permittivities, and pydefect 0.10.1 for the correction", "known_error": "Seven anion vacancies' levels were 0.5 eV from measured ones on average; those tests had no larger supercell and no relaxation in the hybrid."}, "notes": ["In such a compound of Bi and Ta, HSE06's gap may be too wide as well as too narrow, and the levels' depths err with it.", "The remaining notes are on the crystal's structure and ground state.", "With spin–orbit coupling a gap in r²SCAN is usually too narrow, so it needn't be nearer the real one than the gap without."], "caution": "Some of these results are doubtful; see the notes after them.", "structure": {"cell": {"a": 32.29, "b": 7.612, "c": 6.66, "beta": 93.68}, "sites": [["Bi", "4i", 0.0514, 0, 0.1481], ["Bi", "4i", 0.1467, 0, 0.8189], ["Bi", "4i", 0.2482, 0, 0.5236], ["Bi", "4i", 0.3387, 0, 0.1873], ["Bi", "4i", 0.4441, 0, 0.9041], ["Bi", "8j", 0.1454, 0.2476, 0.3386], ["Ta", "4e", 0.25, 0.25, 0], ["Ta", "8j", 0.0563, 0.2498, 0.6154], ["O", "4h", 0, 0.2228, 0.5], ["O", "4i", 0.0686, 0, 0.5549], ["O", "4i", 0.1159, 0, 0.1639], ["O", "4i", 0.1689, 0, 0.5078], ["O", "4i", 0.2652, 0, 0.9594], ["O", "4i", 0.3169, 0, 0.5115], ["O", "4i", 0.3811, 0, 0.9289], ["O", "4i", 0.4516, 0, 0.3316], ["O", "8j", 0.0515, 0.1981, 0.8923], ["O", "8j", 0.0719, 0.2887, 0.3142], ["O", "8j", 0.1191, 0.2904, 0.642], ["O", "8j", 0.1902, 0.2038, 0.921], ["O", "8j", 0.2396, 0.2012, 0.2851]], "relaxed_in": "r²SCAN", "starting_structure": "a calculated one from the Materials Project"}, "values": {"host_band_gap_eV": 3.59, "further_charges_may_be_stable": true}, "ground_state": {"method": "r²SCAN", "program": "our DFT code", "energy_above_hull_meV_per_atom": 4, "magnetic_order": "none"}, "notes_on_the_results": {"notes": ["The perfect crystal gains by a distortion that a defect or a carrier set off in another calculation, so it is probably unstable at 0 K, and these numbers are for the undistorted form.", "Charges from +2 to 0 were calculated, in a supercell of 112 atoms whose images lie 10.1 Å apart. There, at one mean-value k-point, away from Γ, VASP relaxed 21 defect structures with PBEsol, and then, with r²SCAN, the best at each charge that the defect held. A relaxation stops, often at its first step in the second functional, once it is predicted to gain under 4 meV more in the first or 8 meV in the second, and that gain is counted. One that runs out of steps may have up to 50 meV left. The size correction (after Kumagai and Oba) uses a static permittivity taken as 53 to 111 by axis. In our DFT code's perturbation theory with r²SCAN a polar vibration is too near zero in frequency to fix the permittivity, and that vibration is taken as real and very soft. Each of three sites of O had its own search through the charges. The numbers here are for the site O12, on which the defect costs least in r²SCAN, to within 0.1 eV, in mid-gap. Of the 13 sites that O has, only three were calculated.", "VASP then relaxed the perfect cell and three of the defect's structures in HSE06, on the same lattice. The perfect cell's atoms moved by up to 0.04 Å, which gained 0.14 eV, and the defect's structures were given the same moves beforehand. The valence-band top is the perfect cell's highest level, moved by r²SCAN's step from its k-point to the true top. The gap of 3.59 eV is HSE06's by our DFT code on r²SCAN's structure, plus the 0.05 eV by which relaxing widened it at the cell's k-point. These values leave out spin–orbit coupling, which narrows the ground state's gap by 0.31 eV.", "With r²SCAN, VASP also relaxed the states that are stable or nearly so in a larger supercell, of 224 atoms whose images lie 15.2 Å apart, and corrected them likewise. That changed their energies by −0.21 eV at +2, −0.06 eV at +1 and −0.07 eV at 0. HSE06 wasn't run in that cell, and its energies at those charges are given the same changes.", "As the Fermi level rises through the gap, the defect's charge goes from +2 to 0. (+2/0) lies 2.61 eV above the valence-band top and 0.98 eV below the conduction-band bottom. It takes more than one electron at once (negative U), and there the charge +1 lies 0.30 eV higher. No negative state was found to be stable in the gap.", "Counting from the valence-band top, the study from r²SCAN's energies, in HSE06's gap of 3.54 eV on r²SCAN's structure, has (+2/0) at 2.54 eV.", "At a charge of +2, one O atom nearby moves 2.2 Å, into the empty site (so that the vacancy is then on that atom's site), and then has 1 Ta at 1.90 Å. At a charge of 0, its nearest Ta (at first 2.00 Å away) moves about 0.15 Å outwards, and its nearest Bi (at first 2.16 Å away) moves about 0.25 Å inwards.", "The defect's own relaxation in HSE06 gained 0.20 eV at +2, 0.17 eV at +1 and 0.18 eV at 0.", "The following capture's numbers are only for information, and aren't settled, since one of its two states isn't counted as stable. At a charge of 0 the defect can capture a hole from the valence-band top, which frees 2.32 eV. The atoms then move, by 10.1 amu^½ Å in mass-weighted distance, and give 1.15 eV to phonons, so the emission peaks at 1.17 eV. Of that relaxation, 0.27 eV is the correction for the cell's size, mostly for the ions' polarisation beyond it. The motion and its forces are only those within the cell. By the forces that set off that motion, the phonons' mean energy is 38 meV, and so the Huang–Rhys factor is 30. That makes the band 0.49 eV wide at half its height in the cold, and 0.62 eV at 300 K. The two states' parabolas cross 0.30 eV up, which is the classical barrier to capture without light. Any error in HSE06's gap passes into these energies. This capture is at the level (+1/0), 2.32 eV above the valence-band top and 1.27 eV below the conduction-band bottom. That isn't among the levels above, since the state at a charge of +1 misses being stable by 0.30 eV where it comes nearest. In that state, with one unpaired electron and 71% of the atoms' spin on one Bi, its nearest Ta (at first 2.00 Å away) moves about 0.15 Å outwards, and its nearest Bi (at first 2.16 Å away) moves about 0.15 Å inwards.", "No run was made at a negative charge, since the search stops where PBEsol shows no level of the defect's own for more electrons, so such a state isn't ruled out.", "The levels on the other sites are only for information, and are from r²SCAN's energies in the first supercell, counted from HSE06's valence-band top. On O7 it costs 0.18 eV more in mid-gap, and has (+2/+1) at 1.35 eV; (+1/0) at 1.86 eV. On O2 it costs 1.35 eV more in mid-gap, and has (+2/0) at 2.50 eV. Another site is within 0.1 eV of the cheapest somewhere in the gap, and its donor and deepest levels may differ from the reported site's by over 0.25 eV, so the real crystal may have both sites' levels.", "At a charge of +2 the vacancy has moved from the site that is named to a neighbouring one, which may be of another kind. Only the nearest neighbours are listed, so longer bonds may be left out. An element's sites are numbered in the order in which the structure lists them.", "Another form of this crystal is 1 meV per atom lower, so this one may be unstable to a distortion that this supercell can't hold.", "The remaining notes are on the crystal's structure and ground state.", "The ground state's band edges weren't searched for again with spin–orbit coupling, so its gap with that may be too wide.", "Without spin–orbit coupling, a wide gap in r²SCAN of an oxide of Bi is typically within about 10% of the measured edge of absorption."]}, "run_times": {"this_property": ["Our DFT code, r²SCAN single point (56 atoms, 12 k-points): 10 s on 16 vCPUs (AMD EPYC).", "Our DFT code, HSE06 single point with band energies (56 atoms, 12 k-points, bands at 5 k-points): 8.0 min on 32 vCPUs (AMD EPYC).", "Our DFT code, r²SCAN single point with band energies (56 atoms, 25 k-points, bands at 4 k-points): 17 s on 16 vCPUs (AMD EPYC).", "Our DFT code, r²SCAN DFPT Γ-point phonons, permittivity and Born charges with their ground state (56 atoms, 25 k-points, further k-points of its own for the field's response): 9.6 min on 16 vCPUs (AMD EPYC).", "pydefect, finite-size charge corrections, 24 runs: 2 to 4 s each on 4 vCPUs, summing to 64 s.", "Its runs, timed or not, include those on the perfect crystal, and the semilocal search for the defect's structures."]}}